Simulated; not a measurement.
{"formula": "NiPtPoO6", "space_group": "P4_2nm", "property": "electric field gradients and quadrupole couplings", "method": {"name": "r²SCAN+U (U = 2.4 eV on Ni)", "program": "our DFT code", "known_error": "In our tests on 74 crystals, none a known magnet or with a U, 83 quadrupole couplings lay typically 10% from the measured ones, but small ones can be far off, and in four salts with nearly degenerate d orbitals Fe's Mössbauer splittings were mostly 1.6 to 3 times too large."}, "notes": ["The gradients are for atoms at rest. Vzz is the tensor's principal value of largest size. A coupling is the size of eQVzz/h, for the isotope's tabulated quadrupole moment Q (Stone, IAEA, INDC(NDS)-0833, 2021). A site's number counts its element's sites in the structure's order.", "Spin–orbit coupling is left out, which can move the gradients at and beside Pt and Po. In our tests it moved some heavy elements' by next to nothing, and Bi's in Bi₂Se₃ by over half.", "The gradient at Ni is less sure than the known error says. In our repeats of gradients over 0.3 × 10²¹ V/m² that passed our other checks, our DFT code's and VASP's sizes differed by over a quarter at 17 of 48 sites of Ni and 12 of 44 of Ir, against 4% of all others.", "We haven't compared a gradient at Po with measurement, so the known error doesn't cover it.", "The gradients are those of the magnetic state, whose order, uneven filling of the orbitals or slight distortion can give a site a gradient or an asymmetry that the structure's symmetry forbids. Where it makes a site's atoms differ, the largest is given. An NQR line leaves out the hyperfine field of that order, which would split it.", "The remaining notes are on the crystal's structure and ground state.", "Nearly all the compounds of Po from which the hull is built are copies of like elements' compounds, so a missing competing phase is likelier than usual.", "r²SCAN+U can choose the wrong magnetic order, or give one to a crystal that really has none."], "caution": "Some of these results are doubtful; see the notes after them.", "values": {"sites": {"Ni": {"Vzz_1e21_V_per_m2": -0.72, "asymmetry": 0.72, "isotope": "61Ni", "quadrupole_coupling_size_MHz": 2.82, "highest_NQR_line_MHz": 1.52}, "Pt": {"Vzz_1e21_V_per_m2": null}, "Po": {"Vzz_1e21_V_per_m2": 9.1, "asymmetry": 0.61}, "O1": {"Vzz_1e21_V_per_m2": -16.0, "asymmetry": 0.67, "Vzz_axis": "at right angles to c", "isotope": "17O", "quadrupole_coupling_size_MHz": 9.91, "highest_NQR_line_MHz": 2.77}, "O2": {"Vzz_1e21_V_per_m2": -17.0, "asymmetry": 0.39, "Vzz_axis": "at right angles to c", "isotope": "17O", "quadrupole_coupling_size_MHz": 10.5, "highest_NQR_line_MHz": 3.08}, "O3": {"Vzz_1e21_V_per_m2": -14.0, "asymmetry": 0.73, "Vzz_axis": "at right angles to c", "isotope": "17O", "quadrupole_coupling_size_MHz": 8.67, "highest_NQR_line_MHz": 2.4}}}, "structure": {"cell": {"a": 4.676, "c": 9.525}, "sites": [["Ni", "2a", 0, 0, 0], ["Pt", "2a", 0, 0, 0.335], ["Po", "2a", 0, 0, 0.6695], ["O", "4c", 0.1988, 0.1988, 0.8393], ["O", "4c", 0.1942, 0.1942, 0.4946], ["O", "4c", 0.1843, 0.1843, 0.1688]], "relaxed_in": "r²SCAN+U (U = 2.4 eV on Ni)", "starting_structure": "a guess, made by putting other elements into another crystal's structure, with its cell estimated from like compounds, by learned potentials and a fit to DFT's volumes"}, "ground_state": {"method": "r²SCAN+U", "program": "our DFT code", "energy_above_hull_meV_per_atom": 20, "magnetic_order": "antiferromagnetic"}, "notes_on_the_results": {"notes": ["In 10²¹ V/m², Vzz comes out as −9.46 (asymmetry 0.35) at Pt. That isn't given as a value, since it's what is left of large parts that cancel, on which our codes have disagreed.", "By Löwdin's projections, O1's p orbital along the axis of Vzz holds 1.92 electrons, and the two across it 1.54 each on average; O2's p orbital along the axis of Vzz holds 1.92 electrons, and the two across it 1.52 each on average; O3's p orbital along the axis of Vzz holds 1.90 electrons, and the two across it 1.56 each on average. These counts move charge from anions to cations, so they compare only between sites with like neighbours, and to about 0.03 electron. In our tests such counts followed large changes of a gradient, but not always those of about 10%.", "At Ni and Po, a coarser mesh of k-points may change the gradient by up to a quarter, or by 0.04 × 10²¹ V/m² where it is small.", "The remaining notes are on the crystal's structure and ground state.", "The electrons with a U may settle in several states, and this is the lowest that a search found in this cell.", "The crystal comes out as a metal with its U, which suits insulators: a U favours moments, and an order of charges or orbitals that would open a gap can be missed.", "Spin–orbit coupling takes the ground state's density of states at the Fermi level from 0.13 to 0.23 per eV per atom."]}, "run_times": {"this_property": ["Our DFT code, r²SCAN+U single point with electric field gradients, 2 runs (36 atoms, spin-polarised): 2.4 min (126 k-points) and 3.0 min (270 k-points) on 16 vCPUs (Intel Xeon).", "Our DFT code, r²SCAN+U single point (36 atoms, 216 k-points, spin-polarised): 2.0 min on 16 vCPUs (AMD EPYC).", "Together these used 2.0 vCPU-hours."]}}